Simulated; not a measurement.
{"formula": "Cd4BeS5", "space_group": "I-4", "property": "second-order optical susceptibility", "method": {"name": "r²SCAN perturbation theory to third order, for the electrons at low frequency with the ions held", "program": "The DFT code, with our own scripts for the figures over directions", "known_error": "In our tests on 17 crystals with gaps over 1.5 eV in r²SCAN, a main entry was typically 15% from the one measured with infrared light and at worst 3 times it, in NaNO₂, and small entries were far rougher."}, "notes": ["The response has local fields but no excitons, and keeps r²SCAN's own gap, which is about 2.0 eV on its k-mesh, though a mesh can miss the band edges.", "d is half of χ⁽²⁾, in Voigt's notation with x, y and z along a, b and c. Symmetry, and Kleinman's at low frequency, gives the entries that aren't listed, and all change sign in the inverted crystal.", "A powder's d is Kurtz and Perry's root mean square over orientations, which ignores phase matching. The largest d is a size, without its sign.", "Miller's ratio is the powder's d over the cube of the mean linear susceptibility.", "The remaining notes are on the crystal's structure and ground state.", "The gap in r²SCAN is typically 20 to 30% too narrow, by our tests."], "values": {"powder_d_pm_per_V": 10.8, "largest_d_with_pump_and_harmonic_polarised_alike_pm_per_V": 14.7, "light_polarised_for_that_d": "at θ = 55° from z and φ = 25° from x", "d_pm_per_V": {"d14": 9.87, "d31": 8.06}, "refractive_indices_for_light_polarised": {"across c": 2.333, "along c": 2.341}, "miller_ratio_pm_per_V": 0.122}, "structure": {"cell": {"a": 8.922, "c": 5.691}, "sites": [["Cd", "8g", 0.1045, 0.2902, 0.4999], ["Be", "2a", 0, 0, 0], ["S", "2c", 0, 0.5, 0.25], ["S", "8g", 0.0837, 0.8217, 0.786]], "relaxed_in": "r²SCAN", "starting_structure": "a calculated one, made by putting other elements into a structure from the Materials Project or the Crystallography Open Database and relaxing it with the learned potential PET-OMat"}, "ground_state": {"method": "r²SCAN", "program": "dft", "energy_above_hull_meV_per_atom": 25, "magnetic_order": "none"}, "run_times": {"this_property": ["r²SCAN DFPT Raman tensors and χ⁽²⁾ with their ground state (10 atoms, 4×4×4 k-mesh, 7×7×7 k-mesh for the density and further k-points of its own for the field's response): 3.1 min on 16 vCPUs (AMD EPYC)."]}}